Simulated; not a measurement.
{"step": "AlH(hfac)* → Al(hfac)* + H*", "abbreviations": {"hfac": "hexafluoroacetylacetonate, C5HO2F6"}, "face": "Ir(111)", "about": "Part of a network of reactions for the thermal atomic layer deposition of Ir on itself. The slab was cut from the crystal at rev-vdW-DF2's lattice (a = 3.859 Å), and is 11.1 Å thick, with its lowest 67% of atoms held. In rev-vdW-DF2's tests of this slab with Cl, CO and an adatom, a finer k-mesh than the energies' moved an energy of adsorption by up to 0.02 eV (1.0%), a wider cell (where the site was the same) by 0.05 eV (2.3%), and more held layers by 0.06 eV (2.9%), where the percentages are of those energies' mean size.", "method": "Plane-wave PAW DFT in our DFT code. rev-vdW-DF2 made the structures and vibrations, from starts that learned potentials proposed, and r²SCAN+rVV10, optB88-vdW and RPBE are single points on those structures. optB88-vdW is close kin to rev-vdW-DF2, so their agreement shows little, and RPBE has no dispersion, so it binds large fragments too weakly. A star marks what is adsorbed. Each fragment is alone in its cell on a clean face, where a film that grows is crowded and rough. Energies are electronic, with no zero-point energy unless they say so. The slab is Ir150, with its lowest 100 atoms held, in a cell of 1.61 nm² by 30 Å, with a dipole correction. Its k-mesh is 2×2 shifted for structures and 3×3 shifted for energies, which are extrapolated from a Gaussian smearing of 0.2 eV. Each energy had a search for lower electronic states. rev-vdW-DF2's also tested for a magnet, and the other methods have spin only where it found one. Wavenumbers are with the slab held still, so by the reduced mass the stretch of a bond to one of its atoms is too low, by up to about half where that atom is much the lighter. Reactants and products are each at their lowest found, and apart, from runs that aren't among those timed here. Atoms count as bonded within 1.22 times the sum of their covalent radii plus 0.1 Å, and hollows of different stacking aren't told apart.", "search": "The learned potential PET-MAD began 18 scans and 40 guesses with the bonds half made, and refined the lowest, which it also tried at 24 other places. Another learned potential climbed from 32 copies of the lowest tops. A second search began from a low pose of AlH(hfac)* that DFT had relaxed, and DFT also tried pulling that apart. DFT tried 8 of the lowest paths, and a lower one may exist. Moves between sites and conformers are taken to be faster than the step. One calculator jumped between all these structures, which is the likely cause of any warning on its trajectory's energy.", "known_errors": ["Against 15 barriers of small molecules on Ru, Rh, Ir and NiAl, derived from measurements (three are those of functionals that match molecular beams, one of them RPBE), the mean absolute error was 0.41 eV (46% of the mean size) in rev-vdW-DF2, 0.50 (55%) in r²SCAN+rVV10, 0.35 (39%) in optB88-vdW and 0.16 (18%) in RPBE. On average rev-vdW-DF2 put the 7 from the gas 0.56 eV (77%) too low, the 5 splittings on the surface 0.29 eV (31%) too low and the 3 recombinations 0.28 eV (22%) too high. In rev-vdW-DF2, 29 differences between them of over 0.2 eV (0.87 on average) were 58% off, and 86% had the right sign. So rev-vdW-DF2 missed our pass mark (0.2 eV and 25%, with differences under 50% off and 85% right in sign). RPBE met it. Trends between faces are barely tested. No measured case had a halogen, a precursor or a large ligand, or was on Mo or a silicide.", "In all 26 whole reactions that were checked against tabulated enthalpies (of metal halides, carbonyls and RuO₄), all four methods put the way from the gaseous precursor to the film too far uphill, by a mean 1.6 to 1.9 eV a molecule (47% to 57% of the mean size). Their spread doesn't show this error, and how it's shared among the steps is unknown.", "A random 162 steps were searched again on PET-MAD alone, about three times as hard and from another seed. In rev-vdW-DF2 its top was over 0.1 eV lower (about 14% of a typical barrier) in 24, and that much higher in 11. Only 10 of the lower ones were converged saddles that lead to the products, and those were at most 0.5 eV lower.", "As a test of the program alone, VASP made r²SCAN+rVV10 single points on the same structures for 1099 steps of smaller fragments without spin. Its barriers differed from our DFT code's by a mean 0.004 eV (0.6% of their mean size), and by at most 0.03."], "outcome": "In DFT a rough band between a minimum of the reactants and one of the products showed no saddle above both, so the top is the highest minimum on it.", "top_above_the_reactants_eV": {"rev-vdW-DF2": 0.11, "r²SCAN+rVV10": 0.15, "optB88-vdW": 0.15, "RPBE": 0.16, "range": "0.05 eV, 35% of their mean size (0.04 eV without RPBE)"}, "reaction_energy_eV": {"rev-vdW-DF2": 0.06, "r²SCAN+rVV10": 0.12, "optB88-vdW": 0.06, "RPBE": 0.1, "range": "0.06 eV, of values near zero (0.06 eV without RPBE)", "signs": "agree"}, "rates": {"about": "By transition-state theory, at kT/h over the highest in free energy of the top and the two sides, with no tunnelling, diffusion or count of equivalent paths. Where two fragments meet, a constant is per site, and is to be multiplied by both coverages. The adsorbate's atoms vibrate harmonically on a rigid slab, with imaginary modes and those under 50 cm⁻¹ raised to that, which understates the entropy of what is loosely bound.", "°C": [200, 300, 400], "forward": {"rev-vdW-DF2_zero_point_change_to_the_top_eV": -0.04, "rev-vdW-DF2_prefactor_over_the_top_at_300_°C_per_s": "1.4e+13", "log10_rate_constant_per_s": {"rev-vdW-DF2": [12.2, 12.5, 12.7], "r²SCAN+rVV10": [11.7, 12.0, 12.3], "optB88-vdW": [11.8, 12.1, 12.4], "RPBE": [11.7, 12.0, 12.3], "range": [0.5, 0.5, 0.4], "range_without_RPBE": [0.5, 0.5, 0.4]}}, "backward": {"rev-vdW-DF2_zero_point_change_to_the_top_eV": -0.05, "rev-vdW-DF2_prefactor_over_the_top_at_300_°C_per_s": "1.2e+13", "log10_rate_constant_per_s": {"rev-vdW-DF2": [12.9, 13.0, 13.1], "r²SCAN+rVV10": [13.0, 13.1, 13.1], "optB88-vdW": [12.6, 12.7, 12.8], "RPBE": [12.9, 13.0, 13.1], "range": [0.4, 0.4, 0.3], "range_without_RPBE": [0.4, 0.4, 0.3]}}}, "in_rev-vdW-DF2": {"apart": {"AlH(hfac)*": "Al to 3 Ir; H to 1 Ir; C to 1 Ir (×2); O to 1 Ir", "Al(hfac)*": "Al to 3 Ir; O to 1 Ir; C to 1 Ir (×2)", "H*": "H to 1 Ir"}, "along_the_path": {"before": {"eV_against_the_top_on_the_structures_mesh": -0.11, "parting_Al1–H2_Å": 2.12, "bonded": "Al to 3 Ir; H to 1 Ir; C to 1 Ir (×2); O to 1 Ir"}, "top": {"eV_against_the_top_on_the_structures_mesh": 0.0, "parting_Al1–H2_Å": 3.43, "bonded": "Al to 3 Ir; H to 2 Ir; C to 1 Ir (×2); O to 1 Ir"}, "after": {"eV_against_the_top_on_the_structures_mesh": 0.0, "parting_Al1–H2_Å": 3.43, "bonded": "Al to 3 Ir; H to 2 Ir; C to 1 Ir (×2); O to 1 Ir"}}, "at_the_top": {"bonds_to_the_slab_Å": {"Al1–Ir(s)": [2.49, 2.55, 2.56], "H2–Ir(s)": [1.78, 1.96], "C5–Ir(s)": [2.25], "C7–Ir(s)": [2.16], "O8–Ir(s)": [2.13]}, "own_bonds_Å": {"Al1–O3": 1.83, "O3–C4": 1.29, "C4–C5": 1.43, "C5–C7": 1.51, "Al1–O8": 1.88, "C7–O8": 1.44, "C7–C9": 1.54, "C9–F10": 1.35, "C9–F11": 1.37, "C9–F12": 1.35, "C4–C13": 1.54, "C13–F14": 1.35, "C13–F15": 1.35, "C13–F16": 1.35}, "bader_charge_e": 0.5, "bader_charges_e": {"Al1": 2.13, "O3": -1.27, "C4": 0.75, "C5": -0.09, "C7": 0.39, "O8": -1.15, "C9": 1.75, "F10": -0.64, "F11": -0.62, "F12": -0.64, "C13": 1.78, "F14": -0.64, "F15": -0.63, "F16": -0.61}, "work_function_eV": {"clean": 5.75, "with_it": 5.61}, "d_band_centre_of_the_bonded_atoms_when_clean_eV": -2.13, "largest_move_of_a_slab_atom_Å": 0.2, "wavenumbers_cm-1": "43 50 52 62 64 71 108 131 154 190 218 247 262 272 275 290 331 363 390 424 437 490 504 513 526 535 588 593 628 669 695 740 782 848 886 957 1013 1057 1084 1095 1120 1132 1180 1218 1313 1380 1420 3042", "structure_Å": "Al1 0.00 0.00 1.98; H2 -0.07 3.33 1.15; O3 0.71 -1.20 3.16; C4 0.44 -2.44 2.95; C5 -0.68 -2.99 2.26; H6 -0.83 -4.06 2.48; C7 -1.97 -2.22 2.09; O8 -1.69 -0.81 2.05; C9 -2.93 -2.44 3.27; F10 -3.24 -3.75 3.41; F11 -2.34 -2.05 4.44; F12 -4.07 -1.74 3.14; C13 1.46 -3.38 3.63; F14 1.27 -4.68 3.29; F15 2.72 -3.05 3.32; F16 1.31 -3.28 4.97; Ir(s) -1.47 -0.51 -0.05; Ir(s) 1.42 -0.54 0.00; Ir(s) -0.01 1.82 0.20; Ir(s) -1.40 4.23 0.02; Ir(s) 0.04 -2.94 0.13; Ir(s) -2.73 -2.85 0.17"}}, "notes": ["Whatever has over nine atoms other than H is in a wider cell than the rest. Each energy is taken against its own cell's clean slab.", "Another path has a saddle in rev-vdW-DF2, at +0.30 eV from this top."], "doubts": ["Some of these results are doubtful; see the notes after them."], "notes_on_the_results": {"doubts": ["AlH(hfac)* is 0.40 eV higher in rev-vdW-DF2 in the lowest pose found with no bond past the usual limit."]}, "run_times": ["a search for a fragment's poses with the learned potential PET-MAD (166 atoms): 1,625 s on 16 vCPUs (AMD EPYC).", "a search for a step's saddles with the learned potential PET-MAD, 2 runs (166 atoms): 1,476 to 2,239 s each on 16 vCPUs (AMD EPYC, Intel Xeon).", "rev-vdW-DF2 search for a saddle and its ends in our DFT code, with the learned potential PET-MAD choosing the steps, 7 runs (166 atoms): 973 to 10,880 s each on 16 vCPUs (AMD EPYC, Intel Xeon).", "rev-vdW-DF2 relaxation of a slab in our DFT code (150 atoms): 177 s on 16 vCPUs (AMD EPYC).", "a run of our DFT code that needed more memory, 2 runs (150 to 166 atoms): 260 to 371 s each on 16 vCPUs (AMD EPYC).", "rev-vdW-DF2 single point on a slab in our DFT code, with a search for lower electronic states, 2 runs (150 to 166 atoms): 869 to 962 s each on 32 vCPUs (AMD EPYC).", "r²SCAN+rVV10 single point on a slab in our DFT code, with a search for lower electronic states, 2 runs (150 to 166 atoms): 475 to 1,642 s each on 16 vCPUs (AMD EPYC, Intel Xeon).", "optB88-vdW single point on a slab in our DFT code, with a search for lower electronic states, 2 runs (150 to 166 atoms): 189 to 345 s each on 16 vCPUs (AMD EPYC).", "RPBE single point on a slab in our DFT code, with a search for lower electronic states, 2 runs (150 to 166 atoms): 123 to 162 s each on 16 vCPUs (AMD EPYC).", "rev-vdW-DF2 single point on a slab in our DFT code, with a search for lower electronic states (150 atoms): 111 s on 16 vCPUs (AMD EPYC).", "searches for saddles and their ends with a learned potential, and not DFT (166 atoms): 28 s on one shared H100.", "rev-vdW-DF2 force constants of an adsorbate by finite differences in our DFT code, 3 runs (166 atoms): 2,679 to 5,606 s each on 16 vCPUs (AMD EPYC, Intel Xeon)."]}